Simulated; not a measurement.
{"fragment": "cyclo[CH2CH2CHCHCH]", "formula": "C5H7", "face": "Co(0001)", "about": "Part of a network of reactions for the thermal atomic layer deposition of Co on itself. The slab was cut from the crystal at rev-vdW-DF2's lattice (a = 2.478, c = 4.003 Å), and is 6.0 Å thick, with its lowest 50% of atoms held. It's a magnet in rev-vdW-DF2, with up to 1.7 μB on an atom, and the learned potentials that proposed its structures take no spin. In rev-vdW-DF2's tests of this slab with Cl, CO and an adatom, a finer k-mesh than the energies' moved an energy of adsorption by up to 0.02 eV (1.2%), a wider cell (where the site was the same) by 0.01 eV (0.7%), and more held layers by 0.02 eV (0.9%), where the percentages are of those energies' mean size. r²SCAN+rVV10 makes the clean slab a stronger magnet than rev-vdW-DF2 does (1.80 μB an atom against 1.67), and can stand apart on it: counted from CH₄ and H₂, it puts a C atom 0.67 eV higher, against at most 0.13 on the pure metals without spin.", "method": "Plane-wave PAW DFT. rev-vdW-DF2 made the structures and vibrations, from starts that learned potentials proposed, and r²SCAN+rVV10, optB88-vdW and RPBE are single points on those structures. optB88-vdW is close kin to rev-vdW-DF2, so their agreement shows little, and RPBE has no dispersion, so it binds large fragments too weakly. A star marks what is adsorbed. Each fragment is alone in its cell on a clean face, where a film that grows is crowded and rough. Energies are electronic, with no zero-point energy unless they say so. The slab is Co64, with its lowest 32 atoms held, in a cell of 0.85 nm² by 22.5 Å, with a dipole correction. Its k-mesh is 2×2 shifted for structures and 3×3 shifted for energies, which are extrapolated from a Gaussian smearing of 0.2 eV. Each energy had a search for lower electronic states. rev-vdW-DF2's also tested for a magnet, and the other methods have spin only where it found one. Free molecules and solids were relaxed in rev-vdW-DF2 too, in cells and meshes of their own, and each method has one cutoff for them and the slab. Atoms count as bonded within 1.22 times the sum of their covalent radii plus 0.1 Å, and hollows of different stacking aren't told apart. Wavenumbers are with the slab held still, so by the reduced mass the stretch of a bond to one of its atoms is too low, by up to about half where that atom is much the lighter.", "search": "The learned potential PET-MAD relaxed 112 starts, which were made by docking it at random sites. It then tried 96 changes to the lowest. Another learned potential relaxed 144 more starts. DFT relaxed 5 of the proposed structures.", "known_errors": ["Against 9 binding energies of H, O and small molecules on Ru, Rh and Ir, derived from measurements, the mean absolute error was 0.33 eV (29% of the mean size) in rev-vdW-DF2, 0.49 (43%) in r²SCAN+rVV10, 0.33 (29%) in optB88-vdW and 0.29 (25%) in RPBE. In rev-vdW-DF2, all of them were too strong. RPBE's error is mostly that of NH₃ and two alkanes, which it binds too weakly or not at all. In rev-vdW-DF2, 7 differences between them of over 0.2 eV (0.61 on average) were 25% off, and 100% had the right sign. So rev-vdW-DF2 missed our pass mark (0.2 eV and 25%, with differences under 50% off and 85% right in sign). Trends between faces are barely tested. No measured case had a halogen, a precursor or a large ligand, or was on Mo or a compound.", "A random 75 early fragments were searched again, about three times as hard and from another seed. In rev-vdW-DF2 that found a state over 0.1 eV lower (3% of a mean formation energy) in 6 of them, by at most 0.8 eV. The larger ones among them had had about 50 to 65 starts on PET-MAD, where later ones have 112."], "first_starts_that_became_something_else_on_PET-MAD": {"cyclo[CCCH2CH2CH]* + 2 H*": 3, "CHCHCH2CH2C* + H*": 2, "CHCCH2CH2C* + 2 H*": 2, "cyclo[CCH2CH2CHCH]* + H*": 1}, "formation_energy_eV": {"reaction": "5 CH4(g) → cyclo[CH2CH2CHCHCH]* + 6.5 H2(g)", "rev-vdW-DF2": 4.12, "r²SCAN+rVV10": 4.72, "optB88-vdW": 4.2, "RPBE": 6.12, "range": "2.00 eV, 42% of their mean size (0.60 eV without RPBE)", "signs": "agree"}, "in_rev-vdW-DF2": {"bonded": "C to 3 Co; C to 1 Co (×2)", "bonds_to_the_slab_Å": {"C1–Co(s)": [2.2, 2.25, 2.32], "C3–Co(s)": [2.01], "C11–Co(s)": [2.02]}, "own_bonds_Å": {"C1–C3": 1.47, "C3–C5": 1.53, "C5–C8": 1.54, "C1–C11": 1.46, "C8–C11": 1.52}, "bader_charge_e": -0.37, "bader_charges_e": {"C1": -0.23, "C3": -0.14, "C5": 0.02, "C8": 0.04, "C11": -0.14}, "work_function_eV": {"clean": 5.21, "with_it": 4.2}, "d_band_centre_of_the_bonded_atoms_when_clean_eV": -1.39, "moment_of_the_cell_μB": {"clean": 106.89, "with_it": 105.43}, "largest_move_of_a_slab_atom_Å": 0.1, "wavenumbers_cm-1": "75 85 120 194 211 286 383 484 647 697 748 801 831 876 892 923 954 982 1015 1040 1096 1159 1187 1209 1232 1275 1305 1419 1432 2612 2692 2894 2962 2964 3014 3032", "poses_and_their_eV_above_it_on_the_structures_mesh": [["C to 3 Co; C to 1 Co (×2)", 0.0], ["C to 1 Co; C to 2 Co (×2)", 0.13]], "structure_Å": "C1 0.00 0.00 1.79; H2 -0.88 -0.68 1.96; C3 1.36 -0.47 2.08; H4 1.49 -1.44 2.56; C5 2.13 0.72 2.66; H6 2.71 0.43 3.55; H7 2.92 1.13 1.97; C8 1.08 1.81 2.95; H9 1.45 2.83 2.78; H10 0.77 1.76 4.01; C11 -0.12 1.42 2.10; H12 -1.10 1.80 2.40; Co(s) -1.13 -0.80 0.03; Co(s) 1.38 -0.78 0.10; Co(s) 0.08 1.38 0.09"}, "run_times": ["a search for a fragment's poses with the learned potential PET-MAD (76 atoms): 670 s on 16 vCPUs (Intel Xeon).", "relaxations with a learned potential, and not DFT (76 atoms): 30 s on one shared H100.", "rev-vdW-DF2 relaxation of a slab, 6 runs (64 to 76 atoms): 82 to 380 s each on 16 vCPUs (AMD EPYC, Intel Xeon).", "rev-vdW-DF2 single point on a slab, with a search for lower electronic states, 3 runs (64 to 76 atoms): 138 to 294 s each on 16 vCPUs (Intel Xeon).", "r²SCAN+rVV10 single point on a slab, with a search for lower electronic states, 2 runs (64 to 76 atoms): 241 to 874 s each on 16 vCPUs (AMD EPYC, Intel Xeon).", "optB88-vdW single point on a slab, with a search for lower electronic states, 2 runs (64 to 76 atoms): 277 to 487 s each on 16 vCPUs (Intel Xeon).", "RPBE single point on a slab, with a search for lower electronic states, 2 runs (64 to 76 atoms): 124 to 599 s each on 16 vCPUs (AMD EPYC, Intel Xeon).", "rev-vdW-DF2 force constants of an adsorbate by finite differences in the DFT code, 2 runs (76 atoms): 791 to 1,989 s each on 16 vCPUs (AMD EPYC, Intel Xeon)."]}